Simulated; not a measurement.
{"formula": "CsRbPdF6", "space_group": "P3m1", "property": "spin–orbit splittings at the band edges", "method": {"name": "r²SCAN with spin–orbit coupling", "program": "dft", "known_error": "In our tests on 11 semiconductors with no atom heavier than tellurium, r²SCAN's split-off energies were typically 5% under the measured ones (in Carrier and Wei, arXiv:cond-mat/0403409), while its gaps are usually too narrow, and its spin splittings have had only one test against measurement (Sakano et al., arXiv:1205.3005)."}, "notes": ["The bands, and so the gap, were made self-consistent with spin–orbit coupling, with no atom moved.", "Coordinates of k are in the reciprocal axes of the conventional cell.", "The remaining notes are on the crystal's structure and ground state.", "In our tests on compounds of Rh, Ir, Pd, Pt or Au with oxygen or a halogen, the gap in r²SCAN was typically 30 to 50% narrower than HSE06's, which may itself be too wide."], "values": {"r²SCAN_gap_without_the_coupling_eV": 2.75, "r²SCAN_gap_with_the_coupling_eV": 2.7, "valence_top_at": "near k = (0.46, 0.08, 0.5)", "conduction_bottom_at": "near k = (0.5, 0, 0.04)", "valence_split_off_energy_eV": 0.21, "valence_spin_splitting_meV": 3, "valence_spin_splitting_coefficient_α_eV_Å": "under 0.05", "conduction_spin_splitting_meV": 1, "conduction_spin_splitting_coefficient_α_eV_Å": "under 0.05"}, "structure": {"cell": {"a": 6.061, "c": 4.941}, "sites": [["Cs", "1a", 0, 0, 0], ["Rb", "1b", "1/3", "2/3", 0.4221], ["Pd", "1c", "2/3", "1/3", 0.6981], ["F", "3d", 0.5132, 0.4868, 0.9112], ["F", "3d", 0.8185, 0.1815, 0.4817]], "relaxed_in": "r²SCAN", "starting_structure": "a calculated one from the Alexandria database"}, "ground_state": {"method": "r²SCAN", "program": "dft", "energy_above_hull_meV_per_atom": 8, "magnetic_order": "none"}, "notes_on_the_results": {"notes": ["Without the coupling, the valence edge at H has three levels within 206 meV. With it, the second pair of levels there lies 226 meV lower than the first, and the third 318 meV lower. That fits one threefold level which the crystal field has split, with a split-off energy of 211 meV, though the levels' orbitals weren't examined. The coupling has the reverse of its sign in p orbitals, so papers often give this energy a minus sign.", "Without the coupling, the conduction edge isn't a threefold level that lies clear of the other bands, so it gets no split-off energy.", "Spins at the valence edge: the band's two branches lie 3.3 meV apart. The edge lies 0.086 Å⁻¹ from L, where time reversal makes them meet, and under 1 meV higher than the band there. Near L they have no splitting that is linear in k, or one with a coefficient under 0.05 eV Å. The fit gives about 0.020, which is too small to be resolved here.", "Spins at the conduction edge: the band's two branches lie 1.1 meV apart. The edge lies 0.053 Å⁻¹ from M, where time reversal makes them meet, and under 1 meV lower than the band there. Near M they have no splitting that is linear in k, or one with a coefficient under 0.05 eV Å. The fit gives about 0.012, which is too small to be resolved here."]}, "run_times": {"this_property": ["r²SCAN+SOC single point with band energies (9 atoms, 80 k-points, with a search for the band edges over many further k-points): 17 s on 16 vCPUs (Intel Xeon)."]}}